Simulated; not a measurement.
{"formula": "SrNiSn2", "space_group": "Pnma", "property": "relaxed structure and formation energy", "method": {"name": "r²SCAN", "program": "dft", "known_error": "On alloys and other crystals with few anions or none in our tests, it missed measured formation enthalpies by 0.05 eV per atom and volumes by 1.5% on average. Its competing phases and elements may have used any of our builds. Put on one zero, their energies agreed within 0.13 meV per atom in nine of ten, but about one magnetic run in fifty ended in another state."}, "notes": ["A learned potential took the relaxation's first steps, and DFT finished it. No distortion of lower symmetry was looked for, except any that an order of spins or orbitals brings, so the crystal may be unstable against one.", "The values with spin–orbit coupling rest on a further run, with no atom moved. All the others leave it out.", "The hull is built from a list of measured and predicted phases of these elements, in the same method. Most of those were relaxed by a learned potential and then loosely by DFT, which in a few left the potential's cell as it was.", "In our tests the cohesive energies of 22 transition metals missed by 0.4 eV per atom on average, and a compound carries its elements' errors in proportion.", "The states at the Fermi level are averaged over about 0.1 eV.", "A label such as Sn1 counts that element's sites, in the structure's order.", "The formation energy is relative to fcc Sr (ferromagnetic in r²SCAN, unlike the real metal; the moments lower that metal by about 8 meV per Sr atom), ferromagnetic fcc Ni and grey Sn.", "r²SCAN puts grey tin, the reference for Sn, about 0.1 eV per atom too far below white tin, the metal (against the real difference in Mehl et al., arXiv:2010.07168). So a metal's formation energy can be about 0.1 eV too high for each Sn atom, as our fit to measured intermetallics also finds, with a wide scatter. That changes its energy above the hull only where elemental Sn is a competing phase."], "structure": {"cell": {"a": 7.753, "b": 4.479, "c": 11.462}, "sites": [["Sr", "4c", 0.167, 0.25, 0.1287], ["Ni", "4c", 0.4958, 0.25, 0.8596], ["Sn", "4c", 0.1298, 0.25, 0.4354], ["Sn", "4c", 0.1615, 0.25, 0.8279]], "relaxed_in": "r²SCAN", "before_relaxation": {"source": "a calculated one from the Alexandria database", "space_group": "Pnma", "cell": {"a": 7.786, "b": 4.524, "c": 11.566}, "sites": [["Sr", "4c", 0.1704, 0.25, 0.1298], ["Ni", "4c", 0.4937, 0.25, 0.8591], ["Sn", "4c", 0.1316, 0.25, 0.4367], ["Sn", "4c", 0.1569, 0.25, 0.8293]]}}, "values": {"formation_energy_eV_per_atom": -0.486, "energy_above_hull_meV_per_atom": 33, "cohesive_energy_eV_per_atom": 3.73, "band_gap_eV": 0.0, "states_at_fermi_level_per_eV_per_atom": 0.41, "unenhanced_sommerfeld_coefficient_mJ_per_K2_per_mol_of_atoms": 0.96, "density_g_per_cm3": 6.4, "volume_Å3_per_atom": 24.88, "magnetic_order": "none", "formation_energy_with_spin_orbit_eV_per_atom": -0.486, "band_gap_with_spin_orbit_eV": 0.0, "states_at_fermi_level_with_spin_orbit_per_eV_per_atom": 0.41, "dimensions_of_bonding": 3, "is_polar": false, "nearest_neighbours_Å": {"Ni–Sn": 2.5, "Sr–Sn": 3.43}, "neighbours": {"Sr": "9 Sn at 3.43 to 3.66 Å and 4 Ni (2 at 3.44 and 2 at 3.69 Å) [1 more Sn at 4.23 Å]", "Ni": "5 Sn at 2.50 to 2.62 Å and 4 Sr (2 at 3.44 and 2 at 3.69 Å)", "Sn1": "3 Ni (1 at 2.57 and 2 at 2.59 Å), 4 Sn (2 at 3.03 and 2 at 3.36 Å) and 4 Sr (2 at 3.52, 1 at 3.53 and 1 at 3.66 Å) [1 more Sr at 4.23 Å]", "Sn2": "2 Ni at 2.50 and 2.62 Å (129° apart), 2 Sn at 3.03 Å and 5 Sr (2 at 3.43, 1 at 3.45 and 2 at 3.46 Å)"}, "shortest_distances_of_other_pairs_Å": {"Ni–Ni": 3.92}, "lowest_mixture_of_other_formulas": [{"formula": "Ni6Sn5", "space_group": "C2/c", "share_of_atoms": 0.458, "formation_energy_eV_per_atom": -0.226, "structure_is_from": "our own calculations"}, {"formula": "SrSn", "space_group": "Cmcm", "share_of_atoms": 0.417, "formation_energy_eV_per_atom": -0.795, "structure_is_from": "the Materials Project"}, {"formula": "SrSn2", "space_group": "P6_3mc", "share_of_atoms": 0.125, "formation_energy_eV_per_atom": -0.604, "structure_is_by_analogy": true}], "energy_above_that_mixture_meV_per_atom": 24}, "notes_on_the_results": {"notes": ["The crystal lies 33 meV per atom above another structure of this formula, one from the Materials Project in space group Cmcm. That structure has a formation energy of −0.519 eV per atom and 24.3 Å³ per atom, and is listed with 8 atoms in its primitive cell. On its own mesh of k-points, that structure's gap is zero in r²SCAN.", "No lower state came from starting with parallel or opposed spins."]}, "run_times": {"relaxation_and_ground_state": ["The learned potential PET-OMat, first guess at the structure, which DFT may not use (16 atoms): 12 s on 4 vCPUs (AMD EPYC).", "r²SCAN single point, 2 runs (16 atoms): 21 s (96 k-points, light settings) and 30 s (30 k-points, spin-polarised) on 4 vCPUs (Intel Xeon).", "r²SCAN single point, 9 runs: from 18 s (16 atoms, 96 k-points, spin-polarised, light settings) to 46 s (32 atoms, 48 k-points, spin-polarised, light settings) on 16 vCPUs (Intel Xeon), summing to 4.2 min.", "r²SCAN relaxation (16 atoms, 96 k-points, 5 steps): 32 s on 16 vCPUs (Intel Xeon).", "r²SCAN single point with band energies (16 atoms, 120 k-points, bands at 102 k-points): 31 s on 16 vCPUs (Intel Xeon).", "r²SCAN single point with density of states (16 atoms, 72 k-points, 576-point k-mesh for the density of states): 29 s on 16 vCPUs (Intel Xeon).", "r²SCAN+SOC single point with density of states (16 atoms, 72 k-points, 576-point k-mesh for the density of states): 1.7 min on 16 vCPUs (Intel Xeon).", "Together these used 2.0 vCPU-hours."]}}